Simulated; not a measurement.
{"formula": "GaAl2P3", "space_group": "Cc", "property": "self-trapping of a carrier as a small polaron", "of": {"carrier": "electron"}, "method": {"name": "r²SCAN supercell at one k-point, searched from several distortions in PBEsol, with the carrier's self-interaction avoided by taking its energy from an orbital of the distorted, neutral cell and its forces from a run with a twentieth of it", "program": "VASP 6.6.1, with our DFT code for the permittivities", "known_error": "In 34 cases in oxides and halides, of which only three were free holes, it agreed with measurement on whether a carrier traps itself."}, "notes": ["A starting distortion around a single atom was calculated for Ga and Al, and for no other element.", "Only a few of the crystal's bonds and sites were distorted, so a trap elsewhere isn't ruled out.", "The remaining notes are on the crystal's structure and ground state.", "The gap in r²SCAN is typically 20 to 30% too narrow, by our tests."], "structure": {"cell": {"a": 6.702, "b": 11.606, "c": 6.701, "beta": 109.48}, "sites": [["Ga", "4a", 0, 0.083, 0], ["Al", "4a", 0.0002, 0.2499, 0.5001], ["Al", "4a", 0.4996, 0.0834, 0.5], ["P", "4a", 0.3749, 0.4168, 0.1252], ["P", "4a", 0.3752, 0.2503, 0.6251], ["P", "4a", 0.3749, 0.0834, 0.125]], "relaxed_in": "r²SCAN", "starting_structure": "a calculated one from the Alexandria database"}, "values": {"trapping_energy_eV": 0.0}, "ground_state": {"method": "r²SCAN", "program": "our DFT code", "energy_above_hull_meV_per_atom": 3, "magnetic_order": "none"}, "notes_on_the_results": {"notes": ["The supercell has 48 atoms, and its images lie 10.2 Å apart. In that cell, at one mean-value k-point, away from Γ, VASP relaxed four starting distortions with PBEsol, in which none bound the electron, and then the likeliest of them with r²SCAN. In r²SCAN, at that k-point, the undistorted cell's lowest empty orbital is 42% on Ga, 34% on P and 24% on Al, counting only what lies within spheres about the atoms, which would miss much of it if it is s-like.", "No self-trapped electron was found. From the likeliest starting structure it spread too far to count as localised in both functionals, even when the forces that it exerts on the atoms were artificially increased. So the trapping energy is given as 0. A large polaron, wider than the cell, isn't ruled out."]}, "run_times": {"this_property": ["Our DFT code, r²SCAN single point (12 atoms, 36 k-points): 8 s on 4 vCPUs (AMD EPYC).", "Our DFT code, r²SCAN DFPT Γ-point phonons, permittivity and Born charges with their ground state (12 atoms, 4×4×4 k-mesh, 6×6×6 k-mesh for the density and further k-points of its own for the field's response): 83 s on 16 vCPUs (AMD EPYC)."]}}